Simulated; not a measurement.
{"material": "amorphous SiO₂/largely crystalline HfO₂ with an oxide layer of Sm, at 3.6×10¹⁴ cations/cm²", "family": "thinner and thicker dipole layers between amorphous silica and largely crystalline hafnia", "design": {"dopant": "Sm", "codopant": null, "share": 50, "cations": 4}, "added_cations_1e14_per_cm2": {"Sm": 3.63}, "method": "Learned potentials made this structure. NEP89 quenched the two films, and PET-MAD relaxed them, and then, with every mass set to 25 u, melted the middle of the stack at 5000 K, held it at 3200 K for 4.5 ps, cooled it to 1400 K in 9 ps and then to 100 K, and relaxed it. r²SCAN in our DFT code at 500 eV (PAW, Γ point, dipole correction) then relaxed it for up to 12 steps, towards 0.12 eV/Å. Atoms tagged 0 stayed where the potentials put them, and those tagged 2 moved as one body. The undoped stacks' and crystalline oxides' values were calculated beforehand in our DFT code, with the same PAW files. A threshold shift is the vacuum step of a blank, which is the same stack with a layer of HfO₂, less this stack's. The learned potential is poor for open 4f shells, so it melted Y in place of Sm, and only the DFT relaxation tells the two apart. There Sm is trivalent, with its 4f electrons held in the core, so their levels are left out of the gap. The blank's layer has as many cations as this one. What HSE06 adds to the blank is taken from a blank with eight. No cell was tested for whether bonds still join the silica to the hafnia.", "check_against_measurements": "At this dose the method failed its check. With La, Al and Y, mean shifts from the blank were 0.165 V off, where predicting no shift gives 0.166, though the three came out in the measured order. From the stack with no layer, which wasn't the check's zero, they were 0.05 V off. The measured values were interpolated or scaled from other doses, and the other elements and quantities are unchecked at this one. No measured shift was compared for Sm.", "limits": "There is no silicon channel, gate metal or fixed charge, and the layer was put at the interface by hand. The potentials have no explicit long-range electrostatics. PET-MAD's energies favour large dipoles more than r²SCAN's do, so it probably exaggerates differences between layers. The slab's free faces can set its gap. The melt's height is fixed by an assumed volume for each oxide, which the added thickness mostly repeats.", "note": "This is one small glass. Its step scatters from glass to glass by 0.6 to 1.2 V, depending on the layer, so only the mean of many is a prediction. A state's shares are as our DFT code divides it among the atoms, and another division would give other shares.", "caution": "Some of these results are doubtful; see the notes after them.", "zero_of_the_shifts": "The blank only adds HfO₂ to HfO₂, which should shift nothing, yet its vacuum step lies 0.21 ± 0.05 V from that of the stack with no layer, for an unknown cause. So the zero of these shifts is unsure by about that much, and those from the blank were mostly more negative than the measured ones.", "threshold_shift_of_all_cells_V": {"mean": -0.344, "standard_error": 0.074, "cells": 128, "mean_from_the_stack_with_no_layer": -0.13}, "r2SCAN": {"vacuum_step_hafnia_less_silica_eV": -0.98, "slab_gap_eV": 3.928, "highest_filled_state_shares": {"Si": 0.01, "O": 0.94, "Hf": 0.04, "Sm": 0.01}, "lowest_empty_state_shares": {"Si": 0.02, "O": 0.49, "Hf": 0.08, "Sm": 0.41}, "threshold_shift_V": -0.422, "largest_force_left_eV_per_angstrom": 1.274, "dopants": {"Sm": {"effective_coordination_number": 4.93, "oxygen_bond_angstrom": 2.321, "share_of_its_oxygens_on_Si": 0.41, "share_of_its_oxygens_on_Hf": 0.71}}, "Si_O_Si_bridges": 44, "oxygens_on_one_Si": 8, "O_O_bonds": 0}, "structure_from_the_learned_potentials": {"cell_angstrom": [10.5, 10.5, 28.0], "elements": "Si O O Si Si Si Si O O Si Si O Si O O O O O O Si O O Si O O O O Si O Si O Si O O O O O O Si O O O Si O Si O Si Si O Si O Si Si O O Si O O O O O O O Si O Si O O O O O O O O O Hf Hf Hf O O O Hf O Hf O Hf O Hf Hf Hf O O O Hf O O Hf Hf O O Hf Hf O O O Hf O O Hf O O Hf O O O O O Hf Hf O O Hf O O Hf O O Hf Hf O O O O O O O O O O O Hf O O O Sm Sm Sm Sm O O O O O O", "tags": "0001100000110101011101100110010111110111010011111000110111100100101010101212122222122221221121121121212111221112112121221122122221112112112111221111111111", "positions_angstrom": [[0.76, 0.581, 5.976], [4.452, 4.374, 8.142], [8.65, 3.185, 6.865], [3.866, 3.542, 12.425], [9.102, 4.849, 10.615], [4.683, 7.5, 6.675], [5.706, 1.906, 6.068], [0.191, 9.733, 6.682], [2.17, 0.05, 5.323], [8.631, 1.666, 6.276], [6.605, 6.654, 10.64], [5.114, 6.284, 10.12], [9.533, 9.768, 7.825], [7.642, 4.329, 14.393], [4.379, 6.017, 6.062], [9.168, 3.455, 11.424], [1.183, 1.844, 6.901], [10.064, 0.902, 11.438], [7.56, 5.398, 11.099], [9.842, 2.26, 12.289], [5.341, 3.475, 5.804], [5.656, 9.968, 9.301], [6.138, 4.896, 14.005], [3.704, 10.429, 7.578], [3.813, 7.754, 8.031], [5.332, 10.433, 11.828], [10.093, 6.06, 11.111], [9.352, 4.511, 7.469], [2.787, 3.875, 6.165], [10.329, 7.391, 12.065], [4.206, 8.718, 5.685], [1.384, 3.324, 14.203], [10.123, 9.966, 9.307], [9.577, 8.697, 11.479], [7.186, 10.373, 17.196], [7.79, 10.365, 10.702], [7.197, 1.58, 5.525], [6.457, 8.138, 11.333], [3.232, 4.314, 9.309], [6.415, 6.469, 13.752], [8.646, 0.603, 7.518], [3.581, 3.86, 10.848], [1.56, 3.396, 7.112], [2.054, 3.38, 8.658], [3.777, 7.06, 9.533], [2.824, 3.995, 13.581], [2.764, 8.656, 12.053], [3.931, 0.723, 11.432], [3.462, 8.158, 10.661], [7.62, 7.162, 7.824], [9.89, 1.242, 5.282], [4.726, 0.668, 8.608], [6.343, 9.666, 10.759], [3.95, 1.901, 12.549], [8.622, 8.436, 7.821], [9.4, 10.112, 10.749], [7.429, 7.023, 9.348], [3.98, 1.296, 9.912], [5.334, 4.14, 12.814], [9.582, 4.357, 9.065], [0.354, 4.46, 6.833], [1.403, 7.804, 12.146], [4.675, 0.869, 5.348], [4.265, 4.461, 6.517], [0.763, 2.822, 12.773], [3.661, 10.243, 5.953], [2.698, 5.852, 9.443], [8.454, 5.859, 7.24], [9.757, 7.16, 13.531], [5.608, 1.663, 7.685], [8.923, 1.878, 13.565], [6.298, 7.531, 6.937], [2.269, 1.497, 18.744], [6.556, 1.59, 22.715], [7.531, 5.07, 18.749], [5.118, 1.589, 21.189], [6.008, 1.629, 17.484], [10.373, 5.084, 21.185], [6.23, 10.338, 20.903], [9.001, 5.083, 22.653], [3.704, 6.844, 20.71], [10.368, 1.588, 21.186], [4.813, 1.457, 19.111], [5.116, 8.59, 21.195], [3.702, 10.342, 20.707], [7.703, 10.337, 22.287], [8.962, 3.329, 20.702], [3.406, 6.921, 18.601], [7.706, 6.837, 22.288], [7.707, 3.334, 22.285], [10.021, 10.251, 17.053], [2.167, 7.143, 16.765], [3.745, 8.594, 22.667], [8.099, 2.523, 15.205], [4.83, 5.191, 19.084], [8.956, 6.839, 20.703], [3.405, 10.367, 18.564], [8.707, 10.371, 18.585], [1.304, 8.589, 22.714], [10.041, 5.032, 18.842], [2.453, 6.839, 22.292], [8.74, 3.277, 18.548], [6.239, 3.337, 20.894], [7.278, 6.786, 16.848], [10.092, 1.619, 18.991], [3.205, 3.371, 18.653], [0.99, 3.336, 20.894], [6.562, 5.085, 22.715], [0.898, 1.495, 17.066], [7.201, 3.371, 16.978], [1.703, 3.333, 17.309], [2.455, 3.336, 22.289], [4.688, 3.299, 17.323], [2.348, 5.259, 18.731], [0.982, 6.838, 20.901], [4.869, 8.688, 18.962], [0.98, 10.34, 20.901], [8.706, 6.763, 18.544], [2.451, 10.34, 22.291], [8.997, 8.589, 22.658], [9.537, 2.588, 16.651], [6.166, 8.605, 17.367], [3.746, 1.589, 22.664], [3.711, 3.335, 20.706], [5.931, 5.034, 17.419], [6.231, 6.84, 20.904], [1.31, 5.086, 22.715], [10.367, 8.589, 21.187], [5.122, 5.086, 21.191], [9.896, 7.01, 16.814], [5.683, 8.759, 15.326], [10.128, 8.516, 19.042], [8.953, 10.339, 20.701], [4.787, 6.878, 17.1], [2.036, 10.225, 16.908], [6.557, 8.588, 22.718], [7.641, 8.502, 18.776], [6.348, 1.533, 15.247], [1.304, 1.592, 22.716], [4.634, 0.106, 16.901], [0.846, 8.643, 17.408], [0.559, 4.525, 14.919], [3.75, 5.088, 22.66], [8.996, 1.584, 22.66], [0.926, 5.282, 16.978], [4.434, 7.08, 14.899], [8.52, 6.428, 14.959], [4.805, 0.059, 14.698], [1.531, 1.987, 15.129], [2.275, 8.623, 18.895], [5.231, 4.961, 15.349], [7.537, 1.653, 18.874], [2.663, 10.279, 11.759], [3.594, 8.55, 13.445]]}, "structure_after_r2SCAN": {"cell_angstrom": [10.5, 10.5, 28.0], "elements": "Si O O Si Si Si Si O O Si Si O Si O O O O O O Si O O Si O O O O Si O Si O Si O O O O O O Si O O O Si O Si O Si Si O Si O Si Si O O Si O O O O O O O Si O Si O O O O O O O O O Hf Hf Hf O O O Hf O Hf O Hf O Hf Hf Hf O O O Hf O O Hf Hf O O Hf Hf O O O Hf O O Hf O O Hf O O O O O Hf Hf O O Hf O O Hf O O Hf Hf O O O O O O O O O O O Hf O O O Sm Sm Sm Sm O O O O O O", "tags": "0001100000110101011101100110010111110111010011111000110111100100101010101212122222122221221121121121212111221112112121221122122221112112112111221111111111", "positions_angstrom": [[0.76, 0.581, 5.976], [4.452, 4.374, 8.142], [8.65, 3.185, 6.865], [3.843, 3.456, 12.333], [9.077, 4.759, 10.604], [4.683, 7.5, 6.675], [5.706, 1.906, 6.068], [0.191, 9.733, 6.682], [2.17, 0.05, 5.323], [8.631, 1.666, 6.276], [6.579, 6.632, 10.695], [5.087, 6.249, 10.162], [9.533, 9.768, 7.825], [7.616, 4.505, 14.196], [4.379, 6.017, 6.062], [9.098, 3.312, 11.322], [1.183, 1.844, 6.901], [10.071, 0.74, 11.491], [7.558, 5.34, 11.033], [9.887, 2.187, 12.185], [5.341, 3.475, 5.804], [5.656, 9.98, 9.269], [6.073, 4.908, 13.695], [3.704, 10.429, 7.578], [3.813, 7.754, 8.031], [5.231, 10.417, 11.769], [10.074, 5.92, 11.186], [9.352, 4.511, 7.469], [2.787, 3.875, 6.165], [10.306, 7.33, 11.985], [4.206, 8.718, 5.685], [1.39, 3.246, 13.947], [10.069, 9.952, 9.319], [9.418, 8.533, 11.358], [7.101, 10.351, 16.898], [7.75, 10.394, 10.74], [7.197, 1.58, 5.525], [6.453, 8.171, 11.293], [3.223, 4.326, 9.283], [6.184, 6.409, 13.085], [8.646, 0.603, 7.518], [3.556, 3.841, 10.796], [1.56, 3.396, 7.112], [2.054, 3.38, 8.658], [3.792, 7.04, 9.52], [2.852, 3.994, 13.489], [2.655, 8.702, 11.869], [3.831, 0.706, 11.328], [3.515, 8.186, 10.602], [7.62, 7.162, 7.824], [9.89, 1.242, 5.282], [4.726, 0.668, 8.608], [6.309, 9.673, 10.729], [3.809, 1.822, 12.49], [8.622, 8.436, 7.821], [9.341, 10.023, 10.756], [7.341, 7.004, 9.336], [3.973, 1.346, 9.858], [5.368, 3.877, 12.676], [9.582, 4.357, 9.065], [0.354, 4.46, 6.833], [1.345, 7.795, 11.83], [4.675, 0.869, 5.348], [4.265, 4.461, 6.517], [0.862, 2.771, 12.47], [3.661, 10.243, 5.953], [2.685, 5.86, 9.418], [8.454, 5.859, 7.24], [9.921, 7.256, 13.515], [5.608, 1.663, 7.685], [9.043, 1.905, 13.533], [6.298, 7.531, 6.937], [2.131, 1.502, 18.46], [6.388, 1.596, 22.444], [7.364, 5.104, 18.545], [4.95, 1.595, 20.918], [5.917, 1.624, 17.214], [10.206, 5.09, 20.914], [6.063, 10.344, 20.631], [8.833, 5.089, 22.382], [3.537, 6.85, 20.438], [10.2, 1.594, 20.915], [4.654, 1.486, 18.811], [4.948, 8.596, 20.924], [3.535, 10.348, 20.435], [7.536, 10.343, 22.016], [8.795, 3.335, 20.43], [3.228, 6.897, 18.372], [7.538, 6.843, 22.016], [7.539, 3.34, 22.014], [9.918, 10.278, 16.764], [2.058, 7.159, 16.364], [3.577, 8.6, 22.396], [8.029, 2.681, 14.996], [4.644, 5.14, 18.817], [8.788, 6.845, 20.431], [3.258, 10.354, 18.302], [8.588, 10.376, 18.31], [1.136, 8.595, 22.443], [9.875, 5.043, 18.59], [2.286, 6.845, 22.02], [8.606, 3.305, 18.317], [6.072, 3.343, 20.622], [7.105, 6.813, 16.684], [9.948, 1.622, 18.727], [3.13, 3.368, 18.363], [0.822, 3.342, 20.623], [6.394, 5.091, 22.444], [0.809, 1.496, 16.782], [7.098, 3.406, 16.772], [1.71, 3.319, 16.933], [2.288, 3.342, 22.017], [4.592, 3.305, 16.994], [2.178, 5.248, 18.422], [0.815, 6.844, 20.63], [4.689, 8.697, 18.734], [0.813, 10.346, 20.629], [8.541, 6.81, 18.294], [2.284, 10.346, 22.02], [8.829, 8.595, 22.386], [9.487, 2.736, 16.44], [5.993, 8.64, 17.143], [3.579, 1.595, 22.392], [3.544, 3.341, 20.434], [5.823, 5.057, 17.191], [6.064, 6.846, 20.632], [1.142, 5.092, 22.443], [10.2, 8.595, 20.916], [4.955, 5.092, 20.919], [9.703, 7.112, 16.554], [5.6, 8.578, 15.051], [9.974, 8.555, 18.756], [8.785, 10.345, 20.429], [4.627, 6.872, 16.923], [1.943, 10.214, 16.631], [6.389, 8.594, 22.446], [7.465, 8.536, 18.549], [6.328, 1.584, 15.017], [1.136, 1.598, 22.444], [4.585, -0.004, 16.682], [0.69, 8.654, 17.1], [0.52, 4.426, 14.569], [3.582, 5.094, 22.388], [8.829, 1.59, 22.389], [0.703, 5.245, 16.623], [3.941, 7.007, 14.788], [8.073, 6.881, 14.618], [4.764, -0.003, 14.412], [1.481, 1.895, 14.85], [2.1, 8.593, 18.593], [5.237, 5.109, 15.078], [7.402, 1.645, 18.597], [2.522, 10.298, 11.509], [3.375, 8.666, 13.314]]}, "notes_on_the_results": {"known_limit": "Where our DFT code holds a lanthanide's 4f shell in the core, it uses pslibrary's PAW files with an added f projector. That projector was set by agreement with VASP, so a repeat in VASP isn't wholly independent. "}, "run_times": ["melt and quench of 2 cells with the learned potential PET-MAD, 64 runs (154 atoms): 2,962 to 6,970 s each on 4 vCPUs (AMD EPYC).", "r²SCAN relaxation in our DFT code, 128 runs (154 atoms): 125 to 928 s each on 16 vCPUs (AMD EPYC, Intel Xeon).", "HSE06 single point in our DFT code, 4 runs (154 atoms): 391 to 704 s each on 16 vCPUs (AMD EPYC, Intel Xeon)."]}